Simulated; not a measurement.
{"formula": "Cu2Co3PdSe8", "space_group": "R3m", "property": "magnetic ground state among collinear orders", "method": {"name": "r²SCAN", "program": "dft", "known_error": "On metals of V to Ni other than oxides and halides in our tests, it told rightly whether a magnet has a net moment or is an antiferromagnet in 82 of 96, made strong magnets' net moments 14% too large on average, and gave moments to 13 of 22 that have no magnetic order. Its competing phases and elements may have used any of our builds. Put on one zero, their energies agreed within 0.13 meV per atom in nine of ten, but about one magnetic run in fifty ended in another state."}, "structure": {"cell": {"a": 7.051, "c": 17.881}, "sites": [["Cu", "3a", 0, 0, 0], ["Cu", "3a", 0, 0, 0.372], ["Co", "9b", 0.1662, 0.8338, 0.2063], ["Pd", "3a", 0, 0, 0.7455], ["Se", "3a", 0, 0, 0.135], ["Se", "3a", 0, 0, 0.6076], ["Se", "9b", 0.1503, 0.8497, 0.465], ["Se", "9b", 0.1796, 0.8204, 0.9484]], "relaxed_in": "r²SCAN", "starting_structure": "a calculated one from the Alexandria database"}, "values": {"magnetic_order": "none", "kind_of_order_is_decided_in_this_method": true, "net_moment_μB_per_formula_unit": 0.0}, "ground_state": {"method": "r²SCAN", "program": "dft", "energy_above_hull_meV_per_atom": 57}, "notes_on_the_results": {"notes": ["No lower state came from starting with parallel or opposed spins."]}}